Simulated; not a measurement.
{"formula": "RaPa(PO4)2", "space_group": "C2/c", "property": "band gap", "method": {"name": "HSE06, without phonons or spin–orbit coupling", "program": "dft", "known_error": "We have no test on such magnets, and in our tests on four magnetic dioxides of actinides HSE06 missed the measured gap by 0.3 eV on average."}, "notes": ["Spin–orbit coupling, which is left out, splits a partly filled f shell, and may change this gap markedly.", "Coordinates of k are in the reciprocal axes of the conventional cell.", "The remaining notes are on the crystal's structure and ground state.", "Nearly all the compounds of Ra from which the hull is built are copies of like elements' compounds, so a missing competing phase is likelier than usual.", "Few compounds of Pa have been made, so a missing competing phase is likelier than usual.", "A partly filled 5f shell has several states in r²SCAN, and a calculation can end in one that is up to 0.1 eV per atom above the lowest, with another gap and another ranking of the magnetic orders.", "r²SCAN puts the filled 5f levels of protactinium too high and the empty ones too low, so the real gap may be much wider than r²SCAN's, as it was by 1.5 to 2 eV in our tests of three dioxides.", "r²SCAN can choose the wrong magnetic order, or give one to a crystal that really has none."], "caution": "The crystal's structure or ground state is in some doubt; see the notes after the results.", "values": {"band_gap_eV": 3.36, "gap_type": "indirect, but nearly direct", "valence_top_at": "zone-boundary point k = (0.5, 0.5, 0)", "conduction_bottom_at": "zone-boundary point k = (0.5, 0.5, −0.5)", "least_direct_gap_eV": 3.37, "least_direct_gap_at": "zone-boundary point k = (0.5, 0.5, −0.5)", "band_gap_with_spin_orbit_eV": null, "sizes_of_the_largest_moments_within_atomic_spheres_μB": {"Pa": 0.83}}, "structure": {"cell": {"a": 13.041, "b": 5.427, "c": 9.583, "beta": 102.79}, "sites": [["Ra", "4c", 0.25, 0.25, 0], ["Pa", "4e", 0, 0.1853, 0.25], ["P", "8f", 0.0883, 0.2606, 0.6113], ["O", "8f", 0.0274, 0.1845, 0.9095], ["O", "8f", 0.1074, 0.4851, 0.184], ["O", "8f", 0.1222, 0.2766, 0.4671], ["O", "8f", 0.1503, 0.0547, 0.7056]], "relaxed_in": "r²SCAN", "starting_structure": "a guess, made by putting other elements into another crystal's structure, with its cell estimated from like compounds, by learned potentials and a fit to DFT's volumes"}, "ground_state": {"method": "r²SCAN", "program": "dft", "energy_above_hull_meV_per_atom": 0, "band_gap_eV": 1.18, "band_gap_with_spin_orbit_eV": 0.96, "magnetic_order": "antiferromagnetic", "kind_of_order_is_decided_in_this_method": false}, "notes_on_the_results": {"notes": ["HSE06 with spin–orbit coupling isn't set up here for magnets. The change that the coupling makes in r²SCAN would leave a gap of 3.14 eV, but what it does to this partly filled shell there needn't hold in HSE06.", "The remaining notes are on the crystal's structure and ground state.", "The ground state's moments on protactinium are the spins alone, without the orbital moments that spin–orbit coupling brings. The real moments on protactinium, and their order, may be quite different, or they may vanish.", "The magnetic order is undecided, since the lowest states are too close to rank with confidence.", "The gap depends on the order: in r²SCAN and on the same k-points, another state, with a net moment of 1.0 μB per formula unit, has a gap that is 0.11 eV narrower."]}, "run_times": {"this_property": ["HSE06 single point with band energies, 2 runs (24 atoms, 24 k-points, bands at 5 k-points, spin-polarised): 5.3 to 12 min each on 32 vCPUs.", "PBEsol+U single point, 2 runs (24 atoms, 9 k-points, spin-polarised): 35 to 55 s each on 4 vCPUs (Intel Xeon).", "PBEsol+U search for the lowest filling of the orbitals (24 atoms, 9 k-points, spin-polarised, light settings): 2.2 min on 4 vCPUs (Intel Xeon).", "Together these used 9.5 vCPU-hours."]}}